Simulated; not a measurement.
{"formula": "Mo6Fe3RhN2", "space_group": "P2_1", "property": "magnetic ground state among collinear orders", "method": {"name": "r²SCAN", "program": "dft", "known_error": "On metals of V to Ni other than oxides and halides in our tests, it told rightly whether a magnet has a net moment or is an antiferromagnet in 82 of 96, made strong magnets' net moments 14% too large on average, and gave moments to 13 of 22 that have no magnetic order. Its competing phases and elements may have used any of our builds. Put on one zero, their energies agreed within 0.13 meV per atom in nine of ten, but about one magnetic run in fifty ended in another state."}, "notes": ["The moments are spins alone, and a site's is that within a sphere whose radius is about 0.4 of its atom's shortest bond.", "A label such as Mo2 counts that element's sites, in the structure's order.", "Moments that are too large can reverse the polarisation's sign, as they do in iron.", "In our tests r²SCAN made most magnetic metals' net moments too large, a few by over half. A weak moment can be several times too large, and even a large one may not be real."], "caution": "Some of these results are doubtful; see the notes after them.", "structure": {"cell": {"a": 6.734, "b": 6.724, "c": 6.723, "beta": 89.45}, "sites": [["Mo", "2a", 0.0487, 0, 0.4581], ["Mo", "2a", 0.1299, 0.6727, 0.1992], ["Mo", "2a", 0.2075, 0.4248, 0.8695], ["Mo", "2a", 0.2929, 0.3288, 0.3784], ["Mo", "2a", 0.3824, 0.0847, 0.7036], ["Mo", "2a", 0.4531, 0.7499, 0.9519], ["Fe", "2a", 0.0745, 0.8068, 0.8148], ["Fe", "2a", 0.3191, 0.6979, 0.566], ["Fe", "2a", 0.4337, 0.948, 0.3218], ["Rh", "2a", 0.1832, 0.0614, 0.0668], ["N", "2a", 0.1232, 0.2478, 0.6295], ["N", "2a", 0.374, 0.4973, 0.1221]], "relaxed_in": "r²SCAN", "starting_structure": "a calculated one from the Materials Project"}, "values": {"magnetic_order": "ferromagnetic", "kind_of_order_is_decided_in_this_method": true, "net_moment_μB_per_formula_unit": 8.08, "magnetisation_T": 0.62, "site_moments_μB": {"Mo2": -0.07, "Mo3": -0.05, "Mo6": -0.03, "Fe1": 2.86, "Fe2": 2.77, "Fe3": 2.8, "Rh": 0.19}, "spin_polarisation_at_fermi_level_percent": -18, "list_of_orders": [{"order": "parallel spins", "energy_meV_per_magnetic_atom": 0}, {"order": "spins opposed in none of the Fe1–Fe2 pairs at 2.45 Å, none of the Fe2–Fe3 pairs at 2.47 Å, none at 2.49 Å, all of the Fe1–Fe1 pairs at 4.30 Å, half of the Fe1–Fe3 pairs at 4.30 Å and none of the Fe1–Fe2 pairs at 4.54 Å", "energy_meV_per_magnetic_atom": 33}, {"order": "spins opposed in none of the Fe1–Fe2 pairs at 2.45 Å, none of the Fe2–Fe3 pairs at 2.47 Å, none at 2.49 Å, none of the Fe1–Fe1 pairs at 4.30 Å, all of the Fe1–Fe3 pairs at 4.30 Å and all of the Fe1–Fe2 pairs at 4.54 Å", "energy_meV_per_magnetic_atom": 42}, {"order": "spins opposed in all of the Fe1–Fe2 pairs at 2.45 Å, none of the Fe2–Fe3 pairs at 2.47 Å, none at 2.49 Å, none of the Fe1–Fe1 pairs at 4.30 Å, none of the Fe1–Fe3 pairs at 4.30 Å and none of the Fe1–Fe2 pairs at 4.54 Å", "energy_meV_per_magnetic_atom": 67}]}, "ground_state": {"method": "r²SCAN", "program": "dft", "energy_above_hull_meV_per_atom": 42}, "notes_on_the_results": {"notes": ["By their coarse meshes of k-points, the list's energies can be several meV off.", "The polarisation is averaged over about 0.1 eV, and is negative since it favours the minority spin.", "This is the lowest state found from 35 collinear starts. The list's distances and energies, per Fe, are from rougher runs with fewer k-points, on the structure relaxed from parallel spins. With the two compared states relaxed and with the full k-points, the best other state lies 30 meV per Fe higher. The list leaves out further states, from +45 up."]}}